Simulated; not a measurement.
{"formula": "MnOF", "space_group": "C2/m", "property": "surface energy and band edges", "of": {"face": "(1 0 0)", "termination": "F, with Mn2O2 at 1.37 Å beneath it as cut"}, "method": {"name": "r²SCAN+U (U = 1.7 eV on Mn) on a slab, with HSE06 for the band edges that are marked so", "program": "dft", "known_error": "Magnets with a gap are untested, and on ten faces of other crystals ionisation energies were on average 0.8 eV too low in r²SCAN and 0.4 eV off in HSE06, and up to 1.7 and 1.1 too low. No slab in those tests had a U."}, "notes": ["The slab was started in the crystal's magnetic order, and no other was tried at the face.", "The moments are sizes, for each element's outermost atoms, however deep those lie. Each is within a sphere whose radius is about 0.4 of its atom's shortest bond, so a change in that bond at the face changes the value by that alone.", "The cut breaks 10.9 Mn–F (2.27 Å) bonds per nm², for the two new faces together.", "In the slab's middle, the orbitals that have a U started from the crystal's own filling. Near its faces they went on from a thinner slab's, which had started from that too. The free atoms were slightly shaken. The outer ions' other fillings weren't searched, and one may lie lower.", "The slab is bare and stoichiometric. A learned potential (PET-OMat) chose its cut and starting positions, from which r²SCAN+U relaxed it, with its middle held. A reconstruction may have been missed.", "The remaining notes are on the crystal's structure and ground state.", "In our tests on oxides, the gap in r²SCAN with a U missed measured ones by 0.5 eV on average, and was about as often too wide as too narrow.", "r²SCAN+U can choose the wrong magnetic order, or give one to a crystal that really has none.", "With a U, an order of the d orbitals can distort a crystal far more than it really does."], "caution": "Some of these results are doubtful; see the notes after them.", "values": {"surface_energy_J_per_m2": 0.3, "ionisation_energy_eV": 7.53, "electron_affinity_eV": 6.03, "ionisation_energy_hse06_eV": 8.44, "electron_affinity_hse06_eV": 5.41, "gap_at_face_eV": 1.51, "tensile_surface_stress_averaged_over_directions_N_per_m": 0.2, "outer_atoms_move_out_from_slab_middle_A": {"F": -0.05}, "moment_within_spheres_of_topmost_atoms_μB": {"Mn": 3.31}, "their_moment_within_spheres_in_the_crystal_μB": {"Mn": 3.33}}, "structure": {"cell": {"a": 7.291, "b": 6.154, "c": 2.985, "beta": 92.3}, "sites": [["Mn", "2a", 0, 0, 0], ["Mn", "2d", 0, 0.5, 0.5], ["O", "4g", 0, 0.3028, 0], ["F", "4i", 0.1884, 0, 0.4759]], "relaxed_in": "r²SCAN+U (U = 1.7 eV on Mn)", "starting_structure": "a calculated one from the Materials Project", "slab": {"atoms": 60, "thickness_A": 18.2, "surface_cell": {"a": 5.97, "b": 6.85, "gamma": 64.0}}}, "ground_state": {"method": "r²SCAN+U", "program": "dft", "energy_above_hull_meV_per_atom": 11, "magnetic_order": "antiferromagnetic", "kind_of_order_is_decided_in_this_method": false}, "notes_on_the_results": {"notes": ["In HSE06 the crystal and the slab may have their open shells in different states, so its band edges are less sure.", "The remaining notes are on the crystal's structure and ground state.", "The crystal's relaxation began in space group Cmmm with 6 atoms in the primitive cell, and didn't keep that symmetry.", "The magnetic order is undecided, since the lowest states are too close to rank with confidence.", "In rougher runs, whose k-points may differ, another magnetic order lies only 1.2 meV per Mn above the one that is given, and has a gap in r²SCAN+U that is about 0.3 eV wider."]}, "run_times": {"this_property": ["The learned potential PET-OMat, first guess at the structure, which DFT may not use (12 atoms): 6 s on 4 vCPUs (AMD EPYC).", "The learned potential PET-OMat, screening and relaxations of candidate slabs (at most 96 atoms, 14 faces): 3.3 min on 16 vCPUs (Intel Xeon).", "r²SCAN+U relaxation in a fixed cell, 3 runs (spin-polarised): from 13 s (12 atoms, 84 k-points, 5 steps) to 1.8 min (60 atoms, 9 k-points, cell with vacuum, 6 steps) on 16 vCPUs, summing to 2.7 min.", "r²SCAN+U single point (12 atoms, 84 k-points, spin-polarised): 7 s on 4 vCPUs (AMD EPYC).", "r²SCAN+U single point, 3 runs (spin-polarised, cell with vacuum): from 25 s (36 atoms, 12 k-points) to 43 s (60 atoms, 12 k-points) on 16 vCPUs, summing to 1.7 min.", "r²SCAN+U single point with band energies (60 atoms, 12 k-points, bands at 29 k-points, spin-polarised, cell with vacuum): 2.0 min on 16 vCPUs (AMD EPYC).", "r²SCAN+U single point with band energies (12 atoms, 60 k-points, bands at 1 k-point, spin-polarised): 6 s on 4 vCPUs (AMD EPYC).", "HSE06 single point with band energies (12 atoms, 60 k-points, bands at 4 k-points, spin-polarised): 26 s on 16 vCPUs (AMD EPYC).", "HSE06 single point (36 atoms, 6 k-points, spin-polarised, cell with vacuum): 19 min on 16 vCPUs (AMD EPYC).", "Together these used 7.9 vCPU-hours."]}}